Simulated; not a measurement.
{"material": "ZrSeS on PtTeS", "family": "stacked monolayers of transition-metal dichalcogenides", "design": {"first": "PtTeS", "second": "ZrSeS"}, "what": "The band offsets of one monolayer on another. The barrier for an electron is the second sheet's conduction edge less the first's, and for a hole the first's valence edge less the second's. Where a sheet's two faces are of different elements, the one named last faces the other sheet. A polar sheet's free structure may be given either way up. No sheet's stability was tested. Structures are Cartesian, in Å.", "method": "Each free sheet is relaxed in r²SCAN+rVV10 within its structure type, after a rough relaxation in PBEsol. Its band edges against the vacuum are HSE06's, with r²SCAN's shift by spin–orbit coupling. A slightly strained common cell, relaxed in r²SCAN+rVV10, adds the dipole that joining makes. It stands for a twisted or incommensurate stack, on which the spacing and binding depend. The sheets' mixing of states and screening of each other are left out, as are excitons, and an alloy is one ordered cell. All is in VASP, without spin polarisation.", "check_against_measurements": {"summary": "Five measured barriers for electrons, all between dichalcogenides of Mo, W or Pt, were missed by 0.07 eV on average, and the difference between two that share a sheet by 0.13 eV, against 0.29 for predicting no change. Three are differences of excitons' energies that neglect their binding, so are probably too small (Baranowski 2017, Catanzaro 2023, Zhao 2024), one is converted from a valence offset (Li 2021, with Goryca 2019's gaps), and the only one from tunnelling spectra was missed by 0.26 eV (Zhang 2025). No polar sheet, no sheet of Zr, Hf or Pd, and no gap or binding energy was checked.", "properties": {"barrier for electrons": {"bar": "missed, with only five measured junctions and four independent changes, where it asks for six of each (their error in a change was 0.13 eV, against 0.29 for predicting none)", "least_change_taken_as_resolved": "0.3 eV"}}, "failed": {"barrier for holes": "an error in a change of 1.12 eV, against a bar of 0.35 and 1.07 for predicting no change, mostly through three doubtful measurements among nine"}}, "caution": "Some of these results are doubtful; see the notes after them.", "first": {"name": "PtTeS", "formula": "PtTeS", "structure_type": "octahedra, like CdI₂", "edges_against_the_facing_vacuum_eV": {"r2SCAN": {"valence": -6.576, "conduction": -5.498}, "HSE06": {"valence": -6.78, "conduction": -5.339}, "HSE06_with_spin_orbit_shift": {"valence": -6.597, "conduction": -5.367}}, "edges_in_this_cell's_zone": ["Γ", "K"], "gap_eV": 1.23, "least_direct_gap_eV": 1.786, "vacuum_rise_from_far_to_facing_side_eV": 1.621, "before_relaxing": {"symbols": ["S", "Pt", "Te"], "cell": [[3.4463, 0.0, 0.0], [-1.72315, 2.984583, 0.0], [0.0, 0.0, 17.243592]], "positions": [[-0.0, 1.989722, 7.0], [0.0, 0.0, 8.359818], [1.72315, 0.994861, 10.243592]]}, "relaxed": {"symbols": ["S", "Pt", "Te"], "cell": [[3.755893, 0.0, 0.0], [-1.877947, 3.252699, 0.0], [0.0, 0.0, 16.6527]], "positions": [[-0.0, 2.168466, 7.0], [-0.0, 0.0, 8.208981], [1.877947, 1.084233, 9.6527]]}}, "second": {"name": "ZrSeS", "formula": "ZrSeS", "structure_type": "octahedra, like CdI₂", "edges_against_the_facing_vacuum_eV": {"r2SCAN": {"valence": -6.17, "conduction": -5.092}, "HSE06": {"valence": -6.421, "conduction": -4.932}, "HSE06_with_spin_orbit_shift": {"valence": -6.305, "conduction": -4.929}}, "edges_in_this_cell's_zone": ["Γ", "M"], "gap_eV": 1.376, "least_direct_gap_eV": 1.981, "vacuum_rise_from_far_to_facing_side_eV": -0.084, "before_relaxing": {"symbols": ["S", "Zr", "Se"], "cell": [[3.6751, 0.0, 0.0], [-1.83755, 3.18273, 0.0], [0.0, 0.0, 17.151943]], "positions": [[-0.0, 2.12182, 7.0], [0.0, 0.0, 8.450097], [1.83755, 1.06091, 10.151943]]}, "relaxed": {"symbols": ["S", "Zr", "Se"], "cell": [[3.73564, 0.0, 0.0], [-1.86782, 3.235159, 0.0], [0.0, 0.0, 17.006284]], "positions": [[-0.0, 2.156773, 7.0], [-0.0, 0.0, 8.38677], [1.86782, 1.078386, 10.006284]]}}, "alignment": "type II, with electrons in PtTeS and holes in ZrSeS, 1.00 eV apart", "barriers_from_first_into_second_eV": {"electron": 0.372, "hole": -0.225}, "stack": {"principal_strains": [[-0.0027, -0.0027], [0.0027, 0.0027]], "spacing_A": 3.24, "rigid_binding_meV_per_A2": 14.4, "rise_of_second_sheet_by_the_dipole_eV": -0.067, "before_relaxing": {"symbols": ["S", "Pt", "Te", "S", "Pt", "Te", "S", "Pt", "Te", "S", "Pt", "Te", "S", "Pt", "Te", "S", "Pt", "Te", "S", "Pt", "Te", "S", "Zr", "Se", "S", "Zr", "Se", "S", "Zr", "Se", "S", "Zr", "Se", "S", "Zr", "Se", "S", "Zr", "Se", "S", "Zr", "Se"], "cell": [[9.910403, 0.0, 0.0], [-4.955201, 8.582661, 0.0], [0.0, 0.0, 23.060984]], "positions": [[4.247316, 0.817397, 9.6527], [6.370973, 1.226094, 8.443719], [4.955202, 2.860888, 7.0], [3.53943, 4.49568, 9.6527], [5.663088, 4.904378, 8.443719], [4.247316, 6.539171, 7.0], [0.707886, 2.043491, 9.6527], [2.831544, 2.452189, 8.443719], [1.415772, 4.086982, 7.0], [2.831544, 8.173963, 9.6527], [0.0, 0.0, 8.443719], [8.494631, 1.634793, 7.0], [0.0, 5.721774, 9.6527], [2.123658, 6.130472, 8.443719], [0.707886, 7.765265, 7.0], [7.078859, 3.269585, 9.6527], [-0.707886, 3.678283, 8.443719], [-2.123658, 5.313076, 7.0], [-3.539429, 6.947868, 9.6527], [-1.415771, 7.356566, 8.443719], [2.123658, 0.408699, 7.0], [5.973087, 0.987396, 13.0547], [7.388859, 2.622189, 14.44147], [5.265202, 3.030887, 16.060984], [3.141544, 3.439585, 13.0547], [4.557316, 5.074378, 14.44147], [2.433658, 5.483076, 16.060984], [-2.521543, 8.343962, 13.0547], [3.84943, 1.396094, 14.44147], [1.725772, 1.804793, 16.060984], [0.31, 5.891774, 13.0547], [1.725772, 7.526566, 14.44147], [-0.397885, 7.935265, 16.060984], [-0.397886, 2.21349, 13.0547], [1.017886, 3.848283, 14.44147], [-1.105771, 4.256982, 16.060984], [3.84943, 7.117868, 13.0547], [0.31, 0.17, 14.44147], [8.096745, 0.578698, 16.060984], [6.680973, 4.665679, 13.0547], [-1.813657, 6.300472, 14.44147], [5.973088, 6.70917, 16.060984]]}, "relaxed": {"symbols": ["S", "Pt", "Te", "S", "Pt", "Te", "S", "Pt", "Te", "S", "Pt", "Te", "S", "Pt", "Te", "S", "Pt", "Te", "S", "Pt", "Te", "S", "Zr", "Se", "S", "Zr", "Se", "S", "Zr", "Se", "S", "Zr", "Se", "S", "Zr", "Se", "S", "Zr", "Se", "S", "Zr", "Se"], "cell": [[9.910403, 0.0, 0.0], [-4.955201, 8.582661, 0.0], [0.0, 0.0, 22.90492]], "positions": [[4.244878, 0.819175, 9.671413], [6.370709, 1.225788, 8.454101], [4.956177, 2.861524, 7.0], [3.543817, 4.502427, 9.665218], [5.663852, 4.905227, 8.455322], [4.248488, 6.539155, 7.004197], [0.718239, 2.041515, 9.6652], [2.832296, 2.452252, 8.454228], [1.41609, 4.087388, 7.003118], [2.827526, 8.181323, 9.669578], [0.000403, -0.000801, 8.457479], [8.494049, 1.632645, 7.002281], [-0.003946, 5.719896, 9.65638], [2.124675, 6.131866, 8.454317], [0.706379, 7.765478, 7.001876], [7.079308, 3.261787, 9.669235], [-0.70819, 3.67619, 8.453907], [-2.122804, 5.313001, 7.003177], [-3.543241, 6.943829, 9.672987], [-1.417882, 7.357621, 8.455593], [2.12267, 0.409885, 7.003796], [5.975373, 0.98828, 12.901146], [7.388221, 2.620495, 14.285108], [5.266287, 3.031163, 15.903263], [3.138058, 3.432885, 12.910214], [4.558541, 5.075561, 14.285495], [2.435592, 5.483087, 15.903849], [-2.522606, 8.344899, 12.901272], [3.849636, 1.396945, 14.285662], [1.725628, 1.804047, 15.904733], [0.314982, 5.893275, 12.921535], [1.725357, 7.527546, 14.286789], [-0.39893, 7.936685, 15.904363], [-0.404151, 2.213392, 12.909069], [1.018567, 3.847091, 14.289424], [-1.107269, 4.256473, 15.903598], [3.853785, 7.113305, 12.901658], [0.309783, 0.169498, 14.283961], [8.096362, 0.577392, 15.904332], [6.679129, 4.673307, 12.905466], [-1.815026, 6.300615, 14.286894], [5.973226, 6.71011, 15.90492]]}}, "notes_on_the_results": {"warnings": ["One barrier is too near zero for this method to settle the type of alignment."]}, "run_times": ["r²SCAN+rVV10 relaxation of a free sheet in VASP, on 8×8 k-points (3 atoms): 341 s on 16 vCPUs (Intel Xeon).", "r²SCAN and HSE06 bands of a free sheet in VASP, on 12×12 k-points, 2 runs (3 atoms): 122 to 125 s each on 16 vCPUs (AMD EPYC, Intel Xeon).", "r²SCAN bands of a free sheet with spin–orbit coupling in VASP, on 24×24 k-points, 2 runs (3 atoms): 206 to 272 s each on 16 vCPUs (AMD EPYC, Intel Xeon).", "r²SCAN+rVV10 relaxation of a free sheet in VASP, on 9×9 k-points (3 atoms): 398 s on 16 vCPUs (AMD EPYC).", "r²SCAN+rVV10 search for the stack's spacing in VASP, on 3×3 k-points (42 atoms): 2,349 s on 16 vCPUs (AMD EPYC).", "r²SCAN+rVV10 relaxation of the stack in VASP, on 3×3 k-points (42 atoms): 1,675 s on 16 vCPUs (AMD EPYC).", "r²SCAN+rVV10 energy and dipole of the stack in VASP, on 3×3 k-points (42 atoms): 778 s on 16 vCPUs (AMD EPYC).", "r²SCAN+rVV10 energy and dipole of the stack's lower sheet in VASP, on 3×3 k-points (21 atoms): 381 s on 16 vCPUs (AMD EPYC).", "r²SCAN+rVV10 energy and dipole of the stack's upper sheet in VASP, on 3×3 k-points (21 atoms): 411 s on 16 vCPUs (AMD EPYC)."]}